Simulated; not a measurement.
{"formula": "Mg2TiZn6", "space_group": "P6/mmm", "property": "Bader charges", "method": {"name": "r²SCAN, with Bader's analysis of the density", "program": "our DFT code", "known_error": "In our tests on over 100 crystals, our DFT code's and VASP's mean charges of an element differed by 0.01 e in the median, and by about 0.3 e at most, in perchlorates, where our DFT code's match a calculation with all the electrons."}, "notes": ["A Bader charge is not an oxidation state: in a salt it's usually smaller, and in an alloy it also counts how the atoms share the space.", "Our own script averages the atoms' charges, and gives any maximum of the density on a bond between two like atoms of a non-metal or metalloid to those atoms.", "Electrons between the atoms, as in an electride, count as an atom's unless the density has a maximum there.", "The remaining notes are on the crystal's structure and ground state.", "r²SCAN can give a metal moments that are too large, or that the real one lacks, and can choose the wrong order."], "values": {"mean_charges_e": {"Mg": 1.57, "Ti": 1.17, "Zn": -0.72}, "mean_basin_volumes_Å3": {"Mg": 6.1, "Ti": 12.2, "Zn": 19.7}}, "structure": {"cell": {"a": 7.51, "c": 2.917}, "sites": [["Mg", "2c", "1/3", "2/3", 0], ["Ti", "1a", 0, 0, 0], ["Zn", "6k", 0.3304, 0, 0.5]], "relaxed_in": "r²SCAN", "starting_structure": "a calculated one from the Alexandria database"}, "ground_state": {"method": "r²SCAN", "program": "our DFT code", "energy_above_hull_meV_per_atom": 57, "magnetic_order": "ferromagnetic"}, "run_times": {"this_property": ["Our DFT code, r²SCAN single point with Bader charges (9 atoms, 816 k-points, spin-polarised): 64 s on 4 vCPUs (AMD EPYC)."]}}